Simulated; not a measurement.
{"formula": "PdIrTeO6", "space_group": "P-31c", "property": "vacancy", "of": {"defect": "Te vacancy", "charge": 0}, "method": {"name": "r²SCAN supercell, relaxed in a fixed cell", "program": "dft", "known_error": "In 25 pure metals the vacancy's energy was 0.3 eV from the measured one on average and up to 1.1 eV off; no alloy or metallic compound was checked, and of magnetic compounds only two oxides, whose O vacancies were 0.3 and 0.9 eV too high."}, "notes": ["It is in a ferrimagnetic supercell of 72 atoms that repeats every 10.4 Å.", "In the compound the chemical potential of Te is at most its element's, and wherever it is lower, the vacancy costs less by as much.", "The values leave out spin–orbit coupling.", "The remaining notes are on the crystal's structure and ground state.", "Without a U, r²SCAN can turn an insulating oxide or halide with moments into a metal.", "r²SCAN can give a metal moments that are too large, or that the real one lacks, and can choose the wrong order."], "structure": {"cell": {"a": 5.199, "c": 9.028}, "sites": [["Pd", "2b", 0, 0, 0], ["Ir", "2c", "1/3", "2/3", 0.25], ["Te", "2d", "2/3", "1/3", 0.25], ["O", "12i", -0.0039, 0.3583, 0.1322]], "relaxed_in": "r²SCAN", "starting_structure": "a calculated one from the Alexandria database"}, "values": {"formation_energy_with_its_atom_put_in_its_element_eV": 4.46, "the_same_with_no_atom_moved_eV": 7.17, "element_as": "trigonal Te (space group P3_121)", "change_of_net_moment_muB": -5.9}, "ground_state": {"method": "r²SCAN", "program": "dft", "energy_above_hull_meV_per_atom": 86, "magnetic_order": "ferrimagnetic"}, "notes_on_the_results": {"notes": ["Relaxing moves the nearest atoms: 6 O by 0.12 Å outwards.", "A learned potential (PET-OMat) gave DFT its first guess, and found no other low minimum by pushing the atoms around this vacancy.", "The remaining notes are on the crystal's structure and ground state.", "Spin–orbit coupling takes the ground state's density of states at the Fermi level from 0.34 to 0.26 per eV per atom."]}, "run_times": {"this_property": ["The learned potential PET-OMat, relaxations of a supercell with a vacancy (71 atoms, 1 defect position): 44 s on 16 vCPUs (Intel Xeon).", "r²SCAN relaxation in a fixed cell, 2 runs (3×3×3 k-mesh, spin-polarised, 7 steps): 2.7 min (71 atoms) and 2.9 min (72 atoms) on 16 vCPUs (AMD EPYC).", "r²SCAN single point, 4 runs (spin-polarised): from 10 s (18 atoms, 108 k-points) to 7.2 min (71 atoms, 6×6×6 k-mesh) on 16 vCPUs (AMD EPYC), summing to 9.4 min.", "Together these used 4.2 vCPU-hours.", "Its runs, timed or not, include those on the perfect crystal, but not any shared ones behind its element's energy."]}}